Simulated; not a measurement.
{"material": "amorphous Si₆₉N₂₄H₇ at 2.191 g/cm³", "family": "covalent amorphous films", "design": {"base": "Si", "second": "N", "second_percent": 24, "third": "H", "third_percent": 7, "fourth": null, "fourth_percent": 0, "packing": 87}, "nominal_atomic_percent": {"H": 7.0, "N": 24.0, "Si": 69.0}, "method": "One cell of this glass, which learned potentials quenched from the melt and DFT then relaxed. One cell's values scatter about the glass's. Springs hindered gas molecules from forming while it was hot, and where there is Si they also hinder any O from bonding to C or H. The density is an input. So fast a quench leaves far more dangling bonds than a real film has, and the composition may really crystallise or unmix. VASP then calculated the cells in r²SCAN+rVV10 at one k-point, without spin. A cell counts as relaxed if no force is over 0.15 eV/Å. A learned potential proposes how the ions follow a strain or a field, and directions in which it slides are pinned. That can leave one cell's modulus a fifth too high. The moduli are Voigt's averages, an upper bound. Neighbours are counted within 0.4 Å of the sum of their covalent radii but not across four-membered rings, and their means are over the atoms other than hydrogen. The mean bond length averages each kind of bond's median, and leaves out bonds to hydrogen. The formation energy is from the elements' crystals and molecules, whose runs had their own cutoff and k-meshes, with no correction. The electrons' responses are plain r²SCAN's. The spectrum is of independent electrons on a finer mesh, with the empty bands raised by HSE06's shift. The index is at 633 nm, from ε∞ in a finite field, with that spectrum's dispersion. A defect's absorption can pull a cell's index below √ε∞.", "check_against_measurements": {"summary": "Against measurements on deposited films, at their measured densities, this method's mean error, and its root-mean-square error in a change, were: Young's modulus 15% high and 31% (9 cases, and 4 with no value); index 31% high and 76% (10 cases, and 7 with no value); dielectric constant κ 4% low and 23% (13 cases, and 1 with no value). Over amorphous materials of all sorts, they were 1% high and 2% for 50 bond lengths, and 1% high and 13% for 53 coordination numbers. The index did no better than predicting no change. No formation energy or thermal conductivity was compared.", "properties": {"Young's modulus": {"bar": "missed, with an error in a change of 31%, against a bar of 22% and 143% for predicting no change", "least_change_taken_as_resolved": "37%"}, "dielectric constant κ": {"bar": "missed, with an error in a change of 23%, against a bar of 15% and 40% for predicting no change", "least_change_taken_as_resolved": "27%"}, "mean bond length": {"bar": "missed, with an error in a change of 2.7% among films, against a bar of 2% and 22% for predicting no change", "least_change_taken_as_resolved": "4%"}, "mean coordination number": {"bar": "missed, with an error in a change of 13% (15% among films), against a bar of 10% and 69% for predicting no change", "least_change_taken_as_resolved": "17%"}}, "failed": {"refractive index": "an error in a change of 76%, against a bar of 3.5% and 18% for predicting no change"}}, "atoms_in_the_cell": {"H": 7, "N": 25, "Si": 71}, "density_g_per_cm3": 2.191, "youngs_modulus_gpa": 112.287, "mean_coordination": 3.698, "mean_bond_length_angstrom": 2.138, "formation_energy_ev_per_atom": -0.208, "pressure_gpa": -4.401, "static_dielectric_constant": 11.745, "refractive_index": 3.362, "bulk_modulus_gpa": 61.186, "shear_modulus_gpa": 47.016, "electronic_dielectric_constant": 9.376, "hse06_gap_between_levels_at_gamma_ev": 0.793, "failures": [], "structure_from_the_learned_potential": {"cubic_cell_side_angstrom": 12.124, "positions_angstrom": {"H": [[10.567, 9.0, 5.226], [9.34, 0.579, 6.988], [1.043, 10.935, 9.917], [9.505, 10.408, 7.543], [9.689, 1.067, 10.02], [10.938, 10.958, 10.908], [1.017, 10.318, 5.086]], "N": [[8.868, 3.201, 7.328], [10.856, 10.177, 1.294], [9.378, 7.978, 8.472], [11.879, 0.192, 3.392], [1.5, 9.955, 0.757], [0.745, 5.762, 2.405], [11.967, 7.656, 0.482], [2.663, 7.351, 1.199], [10.477, 6.665, 3.991], [8.351, 5.412, 9.084], [1.713, 10.509, 4.371], [2.694, 0.09, 11.51], [0.098, 0.396, 0.698], [6.602, 3.005, 8.966], [0.644, 8.447, 3.008], [9.778, 8.597, 11.199], [2.38, 0.112, 2.196], [3.577, 9.434, 2.557], [10.34, 5.721, 7.021], [1.372, 5.626, 11.577], [10.945, 6.286, 10.096], [0.396, 6.613, 5.27], [2.015, 0.933, 5.008], [10.424, 8.439, 6.061], [4.818, 2.272, 11.174]], "Si": [[3.007, 9.015, 0.907], [0.342, 2.128, 1.078], [4.63, 2.554, 2.249], [9.209, 9.018, 7.119], [5.806, 5.663, 5.817], [4.879, 10.552, 3.137], [9.82, 3.237, 3.942], [0.117, 9.103, 1.419], [0.061, 6.861, 3.566], [8.994, 6.091, 0.994], [2.593, 4.332, 5.011], [4.179, 10.529, 9.161], [2.205, 4.83, 2.792], [11.039, 11.85, 1.883], [1.783, 6.221, 6.245], [2.646, 0.257, 6.492], [9.82, 6.31, 8.642], [2.901, 4.722, 11.529], [3.743, 10.314, 6.797], [1.641, 11.711, 0.706], [4.964, 7.011, 9.315], [6.431, 1.365, 8.204], [7.165, 5.236, 3.962], [1.764, 1.361, 8.299], [10.234, 3.965, 6.543], [5.803, 3.024, 0.334], [2.513, 3.179, 1.208], [1.167, 2.476, 5.134], [10.859, 6.807, 5.719], [5.593, 10.902, 5.435], [2.28, 11.767, 9.871], [6.133, 3.074, 3.992], [5.092, 5.311, 0.372], [9.511, 3.866, 1.483], [1.426, 4.91, 8.291], [1.134, 6.568, 0.869], [4.4, 0.596, 11.696], [6.516, 9.082, 0.105], [8.056, 1.67, 4.248], [8.522, 0.277, 2.188], [7.231, 6.534, 9.936], [11.124, 3.426, 11.786], [3.189, 8.15, 5.879], [8.209, 3.669, 8.92], [6.992, 9.04, 6.027], [5.453, 6.867, 3.693], [4.436, 8.907, 10.964], [0.128, 5.131, 10.404], [10.588, 7.162, 11.631], [3.623, 4.954, 9.34], [7.004, 10.199, 2.197], [8.923, 6.727, 3.239], [8.06, 2.173, 0.58], [4.231, 1.921, 7.478], [1.481, 12.043, 3.679], [4.963, 3.016, 9.577], [2.258, 9.036, 3.69], [4.667, 3.592, 5.798], [0.343, 3.012, 7.297], [4.138, 0.338, 2.035], [10.019, 10.203, 11.798], [8.309, 1.616, 6.692], [3.834, 6.305, 2.052], [6.934, 6.704, 0.1], [5.281, 7.605, 6.952], [7.318, 8.399, 3.761], [5.967, 11.836, 9.949], [8.542, 8.494, 9.923], [7.76, 10.489, 10.824], [9.328, 2.379, 10.665], [11.749, 2.014, 3.395]]}}, "structure_relaxed_by_dft": {"cubic_cell_side_angstrom": 12.124, "positions_angstrom": {"H": [[10.552, 9.004, 5.221], [9.337, 0.592, 7.006], [1.025, 10.92, 9.918], [9.507, 10.425, 7.538], [9.605, 1.059, 9.994], [10.957, 10.949, 10.886], [1.029, 10.342, 5.111]], "N": [[8.835, 3.206, 7.342], [10.868, 10.174, 1.28], [9.384, 7.998, 8.478], [11.88, 0.205, 3.391], [1.508, 9.948, 0.757], [0.756, 5.752, 2.414], [11.975, 7.643, 0.489], [2.69, 7.331, 1.196], [10.487, 6.662, 3.979], [8.349, 5.425, 9.091], [1.711, 10.52, 4.374], [2.694, 0.088, 11.51], [0.103, 0.395, 0.708], [6.589, 3.012, 8.988], [0.667, 8.436, 3.0], [9.777, 8.583, 11.203], [2.387, 0.107, 2.198], [3.576, 9.425, 2.555], [10.321, 5.729, 7.018], [1.374, 5.618, 11.586], [10.954, 6.29, 10.099], [0.392, 6.617, 5.28], [2.016, 0.959, 5.006], [10.393, 8.44, 6.054], [4.838, 2.257, 11.164]], "Si": [[3.018, 9.006, 0.909], [0.365, 2.131, 1.061], [4.645, 2.519, 2.223], [9.18, 9.036, 7.115], [5.795, 5.675, 5.787], [4.889, 10.523, 3.156], [9.818, 3.243, 3.931], [0.127, 9.095, 1.419], [0.071, 6.857, 3.567], [9.009, 6.092, 0.986], [2.584, 4.344, 5.025], [4.154, 10.53, 9.158], [2.223, 4.824, 2.798], [11.048, 11.841, 1.886], [1.784, 6.251, 6.256], [2.632, 0.28, 6.497], [9.824, 6.332, 8.646], [2.929, 4.734, 11.529], [3.738, 10.342, 6.782], [1.644, 11.7, 0.708], [4.958, 7.021, 9.292], [6.426, 1.362, 8.233], [7.179, 5.199, 3.916], [1.678, 1.315, 8.292], [10.194, 3.982, 6.556], [5.826, 3.03, 0.329], [2.537, 3.175, 1.196], [1.171, 2.508, 5.124], [10.849, 6.819, 5.712], [5.591, 10.939, 5.435], [2.254, 11.765, 9.876], [6.107, 3.062, 3.99], [5.09, 5.297, 0.415], [9.578, 3.891, 1.455], [1.433, 4.913, 8.249], [1.147, 6.56, 0.879], [4.404, 0.58, 11.703], [6.53, 9.056, 0.125], [8.034, 1.668, 4.252], [8.519, 0.271, 2.189], [7.219, 6.546, 9.929], [11.164, 3.399, 11.725], [3.181, 8.179, 5.92], [8.191, 3.685, 8.938], [6.984, 9.071, 6.032], [5.505, 6.841, 3.685], [4.448, 8.917, 10.989], [0.145, 5.127, 10.392], [10.59, 7.155, 11.643], [3.614, 4.962, 9.326], [7.014, 10.172, 2.221], [8.922, 6.709, 3.241], [8.086, 2.194, 0.599], [4.214, 1.918, 7.494], [1.49, 12.058, 3.686], [4.939, 3.039, 9.574], [2.26, 9.041, 3.704], [4.652, 3.587, 5.788], [0.319, 3.022, 7.278], [4.15, 0.305, 2.052], [10.039, 10.192, 11.772], [8.291, 1.611, 6.693], [3.86, 6.296, 2.096], [6.935, 6.674, 0.085], [5.275, 7.616, 6.938], [7.337, 8.381, 3.79], [5.952, 11.813, 9.957], [8.539, 8.502, 9.93], [7.752, 10.492, 10.833], [9.317, 2.374, 10.664], [11.753, 2.024, 3.378]]}}, "run_times": ["melt and quenches on learned NEPs in LAMMPS, and an anneal on PET-MAD-S 1.6, 6 runs (103 to 109 atoms): 4,267 to 8,671 s each on 4 vCPUs (AMD EPYC).", "r²SCAN+rVV10 relaxation in VASP, 6 runs (103 to 109 atoms): 268 to 1,037 s each on 16 vCPUs (AMD EPYC, Intel Xeon).", "r²SCAN response to a field in VASP, with no result: 79 s on 16 vCPUs (AMD EPYC).", "r²SCAN+rVV10 elastic constants in VASP, 6 runs (103 to 109 atoms): 973 to 2,588 s each on 16 vCPUs (AMD EPYC, Intel Xeon).", "HSE06 levels in VASP, 4 runs (103 to 109 atoms): 141 to 936 s each on 16 vCPUs (AMD EPYC).", "r²SCAN optical spectrum in VASP, 4 runs (103 to 109 atoms): 513 to 874 s each on 16 vCPUs (AMD EPYC).", "r²SCAN response to a field in VASP, 3 runs (103 to 109 atoms): 1,529 to 2,649 s each on 16 vCPUs (AMD EPYC).", "r²SCAN response to a field in VASP (again, by damped steps, as the Born charges had missed their sum rule), 2 runs (103 to 104 atoms): 4,232 to 7,458 s each on 16 vCPUs (AMD EPYC).", "r²SCAN+rVV10 force constants in VASP, 3 runs (103 to 109 atoms): 888 to 1,302 s each on 16 vCPUs (AMD EPYC)."]}